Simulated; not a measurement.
{"step": "AlCl3* + CuI* → AlCl3I* + Cu*", "face": "η₂-CuAl(001)", "about": "Part of a network of reactions for the thermal atomic layer deposition of CuAl on itself. The slab was cut from the crystal at rev-vdW-DF2's lattice (a = 12.064, b = 4.085, c = 6.914 Å), and is 11.3 Å thick, with its lowest 70% of atoms held and Al and Cu outermost. That cell is monoclinic, with β = 124.9°. In rev-vdW-DF2 it had the lowest surface energy of 43 endings of 6 low-index faces that aren't polar, each in its smallest cell, at chemical potentials midway between those of the film's equilibria with its two neighbouring solids. In rev-vdW-DF2's tests of this slab with Cl, CO and an adatom, a finer k-mesh than the energies' moved an energy of adsorption by up to 0.02 eV (1.6%), a wider cell (where the site was the same) by 0.01 eV (1.1%), and more held layers by 0.05 eV (3.6%), where the percentages are of those energies' mean size. The film is taken to be this form of the crystal, though it may grow in another, or be amorphous.", "method": "Plane-wave PAW DFT in our DFT code. rev-vdW-DF2 made the structures and vibrations, from starts that learned potentials proposed, and r²SCAN+rVV10, optB88-vdW and RPBE are single points on those structures. optB88-vdW is close kin to rev-vdW-DF2, so their agreement shows little, and RPBE has no dispersion, so it binds large fragments too weakly. A star marks what is adsorbed. Each fragment is alone in its cell on a clean face, where a film that grows is crowded and rough. Energies are electronic, with no zero-point energy unless they say so. The slab is Al60Cu55, with its lowest 80 atoms held, in a cell of 1.23 nm² by 27.5 Å, with a dipole correction. Its k-mesh is 2×2 shifted for structures and 3×3 shifted for energies, which are extrapolated from a Gaussian smearing of 0.2 eV. Each energy had a search for lower electronic states. rev-vdW-DF2's also tested for a magnet, and the other methods have spin only where it found one. Wavenumbers are with the slab held still, so by the reduced mass the stretch of a bond to one of its atoms is too low, by up to about half where that atom is much the lighter. Reactants and products are each at their lowest found, and apart, from runs that aren't among those timed here. For a metal complex that any cycle doses, a whole silane, H2, O2, O3 and N2O, that is only among the forms in which it lands from the gas. Atoms count as bonded within 1.22 times the sum of their covalent radii plus 0.1 Å, and hollows of different stacking aren't told apart.", "search": "The learned potential PET-MAD began 36 scans and 80 guesses with the bonds half made, and refined the lowest. Another learned potential climbed from 32 copies of the lowest tops. DFT tried 3 of the lowest paths, and a lower one may exist. Moves between sites and conformers are taken to be faster than the step. One calculator jumped between all these structures, which is the likely cause of any warning on its trajectory's energy.", "known_errors": ["Against 15 barriers of small molecules on Ru, Rh, Ir and NiAl, derived from measurements (three are those of functionals that match molecular beams, one of them RPBE), the mean absolute error was 0.41 eV (46% of the mean size) in rev-vdW-DF2, 0.50 (55%) in r²SCAN+rVV10, 0.35 (39%) in optB88-vdW and 0.16 (18%) in RPBE. On average rev-vdW-DF2 put the 7 from the gas 0.56 eV (77%) too low, the 5 splittings on the surface 0.29 eV (31%) too low and the 3 recombinations 0.28 eV (22%) too high. In rev-vdW-DF2, 29 differences between them of over 0.2 eV (0.87 on average) were 58% off, and 86% had the right sign. So rev-vdW-DF2 missed our pass mark (0.2 eV and 25%, with differences under 50% off and 85% right in sign). RPBE met it. Trends between faces are barely tested. No measured case had a halogen, a precursor or a large ligand, or was on Mo or a silicide.", "In all 26 whole reactions that were checked against tabulated enthalpies (of metal halides, carbonyls and RuO₄), all four methods put the way from the gaseous precursor to the film too far uphill, by a mean 1.6 to 1.9 eV a molecule (47% to 57% of the mean size). Their spread doesn't show this error, and how it's shared among the steps is unknown.", "A random 162 steps were searched again on PET-MAD alone, about three times as hard and from another seed. In rev-vdW-DF2 its top was over 0.1 eV lower (about 14% of a typical barrier) in 24, and that much higher in 11. Only 10 of the lower ones were converged saddles that lead to the products, and those were at most 0.5 eV lower.", "As a test of the program alone, VASP made r²SCAN+rVV10 single points on the same structures for 1099 steps of smaller fragments without spin. Its barriers differed from our DFT code's by a mean 0.004 eV (0.6% of their mean size), and by at most 0.03."], "outcome": "The top is a saddle that was converged on DFT's forces, with a negative curvature along its mode. DFT relaxations from its two sides gave the structures before and after it. Those could stop at 0.05 eV/Å, so either may be a shelf and no true minimum.", "top_above_the_reactants_eV": {"rev-vdW-DF2": 1.55, "r²SCAN+rVV10": 1.75, "optB88-vdW": 1.5, "RPBE": 1.69, "range": "0.25 eV, 15% of their mean size (0.25 eV without RPBE)"}, "reaction_energy_eV": {"rev-vdW-DF2": 0.64, "r²SCAN+rVV10": 0.9, "optB88-vdW": 0.59, "RPBE": 0.91, "range": "0.32 eV, 42% of their mean size (0.31 eV without RPBE)", "signs": "agree"}, "rates": {"about": "By transition-state theory, at kT/h over the highest in free energy of the top and the two sides, with no tunnelling, diffusion or count of equivalent paths. Where two fragments meet, a constant is per site, and is to be multiplied by both coverages. The adsorbate's atoms vibrate harmonically on a rigid slab, with imaginary modes and those under 50 cm⁻¹ raised to that, which understates the entropy of what is loosely bound.", "°C": [200, 300, 400], "forward": {"rev-vdW-DF2_zero_point_change_to_the_top_eV": -0.01, "rev-vdW-DF2_prefactor_over_the_top_at_300_°C_per_s": "2.1e+12", "log10_rate_constant_per_s": {"rev-vdW-DF2": [-4.1, -1.2, 0.8], "r²SCAN+rVV10": [-6.2, -3.0, -0.7], "optB88-vdW": [-3.6, -0.8, 1.2], "RPBE": [-5.6, -2.4, -0.2], "range": [2.6, 2.2, 1.9], "range_without_RPBE": [2.6, 2.2, 1.9]}}, "backward": {"rev-vdW-DF2_zero_point_change_to_the_top_eV": 0.0, "rev-vdW-DF2_prefactor_over_the_top_at_300_°C_per_s": "5.1e+12", "log10_rate_constant_per_s": {"rev-vdW-DF2": [3.0, 4.7, 5.9], "r²SCAN+rVV10": [3.6, 5.2, 6.3], "optB88-vdW": [3.1, 4.7, 5.9], "RPBE": [4.4, 5.8, 6.9], "range": [1.4, 1.1, 1.0], "range_without_RPBE": [0.6, 0.5, 0.4]}}}, "in_rev-vdW-DF2": {"apart": {"AlCl3*": "Al to 2 Al and 1 Cu; Cl to 1 Al (×2)", "CuI*": "Cu to 3 Al and 2 Cu; I to 1 Al", "AlCl3I*": "Al to 4 Al and 1 Cu; Cl to 1 Al (×3); I to 1 Al", "Cu*": "Cu to 3 Al and 2 Cu"}, "along_the_path": {"before": {"eV_against_the_top_on_the_structures_mesh": -0.85, "parting_Cu5–I6_Å": 2.47, "forming_Al1–I6_Å": 5.81, "bonded": "Al to 2 Al and 1 Cu; Cl to 1 Al (×2); Cu to 2 Al and 2 Cu; I to 1 Cu"}, "top": {"eV_against_the_top_on_the_structures_mesh": 0.0, "parting_Cu5–I6_Å": 4.53, "forming_Al1–I6_Å": 3.37, "bonded": "Al to 2 Al and 1 Cu; Cl to 1 Al (×2); Cu to 2 Al and 2 Cu; I to 1 Al"}, "after": {"eV_against_the_top_on_the_structures_mesh": -0.08, "parting_Cu5–I6_Å": 4.65, "forming_Al1–I6_Å": 2.81, "bonded": "Al to 2 Al and 1 Cu; Cl to 1 Al (×2); Cu to 2 Al and 2 Cu; I to 1 Al"}}, "at_the_top": {"bonds_to_the_slab_Å": {"Al1–Cu(s)": [2.43], "Al1–Al(s)": [3.05, 3.06], "Cl2–Al(s)": [2.29], "Cl3–Al(s)": [2.29], "Cu5–Al(s)": [2.36, 2.37], "Cu5–Cu(s)": [2.56, 2.57], "I6–Al(s)": [2.62]}, "own_bonds_Å": {"Al1–Cl2": 2.47, "Al1–Cl3": 2.47, "Al1–Cl4": 2.12}, "bader_charge_e": -1.85, "bader_charges_e": {"Al1": 1.91, "Cl2": -0.87, "Cl3": -0.87, "Cl4": -0.8, "Cu5": -0.57, "I6": -0.65}, "work_function_eV": {"clean": 4.09, "with_it": 4.95}, "d_band_centre_of_the_bonded_atoms_when_clean_eV": -3.45, "largest_move_of_a_slab_atom_Å": 0.38, "wavenumbers_cm-1": "66i 31 41 51 65 70 112 121 131 132 134 149 162 173 183 261 276 503", "structure_Å": "Al1 0.00 0.00 2.29; Cl2 -1.61 1.87 2.40; Cl3 2.41 -0.54 2.38; Cl4 -0.53 -0.90 4.15; Cu5 6.07 2.25 1.64; I6 1.72 2.86 2.77; Cu(s) -0.48 -0.77 0.04; Al(s) -1.56 1.50 0.14; Al(s) 2.04 -0.63 0.12; Al(s) 5.23 0.87 -0.10; Cu(s) 7.75 1.30 -0.06; Cu(s) 4.42 3.29 -0.02; Al(s) 6.97 3.75 0.05; Al(s) 1.84 3.09 0.16"}}, "run_times": ["a search for a fragment's poses with the learned potential PET-MAD (119 atoms): 995 s on 16 vCPUs (Intel Xeon).", "a search for a step's saddles with the learned potential PET-MAD (121 atoms): 5,476 s on 16 vCPUs (Intel Xeon).", "rev-vdW-DF2 search for a saddle and its ends in our DFT code, with the learned potential PET-MAD choosing the steps (121 atoms): 1,898 s on 16 vCPUs (Intel Xeon).", "rev-vdW-DF2 relaxation of a slab in our DFT code (115 atoms): 109 s on 16 vCPUs (Intel Xeon).", "rev-vdW-DF2 single point on a slab in our DFT code, with a search for lower electronic states, 3 runs (115 to 121 atoms): 61 to 696 s each on 16 vCPUs (AMD EPYC, Intel Xeon).", "r²SCAN+rVV10 single point on a slab in our DFT code, with a search for lower electronic states, 2 runs (115 to 121 atoms): 171 to 484 s each on 16 vCPUs (AMD EPYC, Intel Xeon).", "optB88-vdW single point on a slab in our DFT code, with a search for lower electronic states, 2 runs (115 to 121 atoms): 58 to 266 s each on 16 vCPUs (AMD EPYC, Intel Xeon).", "RPBE single point on a slab in our DFT code, with a search for lower electronic states, 2 runs (115 to 121 atoms): 43 to 82 s each on 16 vCPUs (AMD EPYC, Intel Xeon).", "searches for saddles and their ends with a learned potential, and not DFT (121 atoms): 21 s on one shared H100.", "rev-vdW-DF2 force constants of an adsorbate by finite differences in our DFT code (121 atoms): 1,006 s on 16 vCPUs (Intel Xeon)."]}